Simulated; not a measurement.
{"material": "amorphous Ga₀.₆Ta₀.₄O₁.₁₆N₀.₅ on GaN", "family": "amorphous insulators on GaN and silicon carbide", "design": {"channel": "GaN", "host": "Ga", "guest": "Ta", "share": 0.4, "nitrogen": 0.3}, "what": "one periodic stack of amorphous Ga₀.₆Ta₀.₄O₁.₁₆N₀.₅ and GaN(0001), with two interfaces", "formula": "Ga147Ta18H18N145O57", "method": "Quenched from the melt with the learned potential PET-MAD, and partly relaxed in r²SCAN with the channel's inner planes held. The barriers use this stack's line-up, HSE06 edges for the channel, and dielectric-dependent PBE0 edges for the vibrating glass. The channel is two mirrored halves, whose backs are capped with hydrogen and face each other across a gap.", "check_against_measurements": {"summary": "Barriers for holes were compared with 18 photoemission values from three groups, mostly of simple oxides on GaN. A change of insulator within one group's values was 0.63 eV off, against 1.03 eV for predicting no change, but among the metal oxides alone it was hardly better than predicting no change. Barriers for electrons failed the same check (1.6 eV off, no better than no change), and oxynitrides, the interface's own dipole and the other properties are unchecked.", "properties": {"barrier for holes": {"bar": "missed, with an error in a change of 0.63 eV, where 0.5 was allowed and predicting no change gives 1.03", "least_change_taken_as_resolved": "0.65 eV"}}, "failed": {"barrier for electrons": "an error in a change of 1.63 eV, against a bar of 0.50 and 1.60 for predicting no change"}}, "known_limit": "Against 12 measured cases on GaN and SiC, ten of this method's conduction edges were within about 0.8 eV, as often high as low. MgO's was about 3 eV too low, and that of an oxide of Al and Ti 1.5 eV too high. So a change in the barrier for electrons between insulators was no better than predicting none.", "caveats": ["By our own rule, a cell is partly crystallised if its cations' strongest Bragg peak is over half a perfect crystal's. Glassy ones have 0.15 to 0.4 of it, and some lie between.", "The hybrid's gaps of these glasses can miss those of real films by about 2 eV either way. Silica's is 9.9 eV against a measured 8.9 (Afanas'ev and Stesmans, 2000), and MgO's barriers on GaN are 2.3 eV for holes and 0.1 for electrons, against a measured 1.2 and 2.8 (Supardan and colleagues, 2019)."], "against_photoemission": "This very pair wasn't compared. In the check's Ga₂O₃ on GaN, the insulator's conduction edge over the channel's valence edge is 0.38 eV below one group's measured value, and the barrier for holes is within 0.1 eV of one group's measured value. Nitrogen moves the valence edge, and this design may miss by another amount.", "quench_ps": 13.8, "partly_crystallised": false, "strongest_bragg_peak_of_the_cations": 0.218, "barriers_ev": {"electrons": 0.686, "holes": 0.589}, "r2scan_gap_at_one_k_point_ev": 2.297, "largest_force_left_ev_angstrom": 0.171, "structure_from_learned_potential": {"lattice_angstrom": [[9.567, 5.524, 0.0], [-9.567, 5.524, 0.0], [0.0, 0.0, 46.143]], "sites_fractional": [["Ga", 0.0054, 0.5009, 0.6078], ["Ga", 0.1629, 0.8346, 0.6088], ["Ga", 0.0008, 0.0029, 0.6075], ["Ga", 0.169, 0.3329, 0.6055], ["Ga", 0.3329, 0.667, 0.6058], ["Ga", 0.3358, 0.1671, 0.6071], ["Ga", 0.5016, 0.5011, 0.6073], ["Ga", 0.6637, 0.8302, 0.6105], ["Ga", 0.4964, 0.9973, 0.6089], ["Ga", 0.6716, 0.3322, 0.6069], ["Ga", 0.8305, 0.6667, 0.6064], ["Ga", 0.8342, 0.1658, 0.6085], ["N", 0.1669, 0.6698, 0.5936], ["N", 0.3315, 0.9975, 0.5937], ["N", 0.1696, 0.1677, 0.5935], ["N", 0.3342, 0.5001, 0.5934], ["N", 0.5003, 0.8338, 0.5941], ["N", 0.5037, 0.3323, 0.5939], ["N", 0.6668, 0.6692, 0.5934], ["N", 0.8301, 0.9982, 0.5949], ["N", 0.6658, 0.1626, 0.595], ["N", 0.8376, 0.5009, 0.5936], ["N", 0.9974, 0.835, 0.594], ["N", 0.0004, 0.332, 0.5938], ["Ga", 0.1665, 0.6675, 0.5516], ["Ga", 0.3331, 0.9991, 0.5519], ["Ga", 0.1672, 0.1664, 0.5513], ["Ga", 0.334, 0.5002, 0.5512], ["Ga", 0.5009, 0.834, 0.552], ["Ga", 0.5005, 0.3331, 0.5517], ["Ga", 0.6668, 0.6678, 0.5517], ["Ga", 0.8321, 0.9992, 0.5524], ["Ga", 0.6662, 0.1656, 0.5521], ["Ga", 0.8341, 0.5002, 0.5516], ["Ga", 1.0, 0.8337, 0.5517], ["Ga", 0.9995, 0.3331, 0.5515], ["N", 0.0, 0.5, 0.5379], ["N", 0.1667, 0.8333, 0.5379], ["N", 0.0, 0.0, 0.5379], ["N", 0.1667, 0.3333, 0.5379], ["N", 0.3333, 0.6667, 0.5379], ["N", 0.3333, 0.1667, 0.5379], ["N", 0.5, 0.5, 0.5379], ["N", 0.6667, 0.8333, 0.5379], ["N", 0.5, 0.0, 0.5379], ["N", 0.6667, 0.3333, 0.5379], ["N", 0.8333, 0.6667, 0.5379], ["N", 0.8333, 0.1667, 0.5379], ["Ga", 0.0, 0.5, 0.4955], ["Ga", 0.1667, 0.8333, 0.4955], ["Ga", 0.0, 0.0, 0.4955], ["Ga", 0.1667, 0.3333, 0.4955], ["Ga", 0.3333, 0.6667, 0.4955], ["Ga", 0.3333, 0.1667, 0.4955], ["Ga", 0.5, 0.5, 0.4955], ["Ga", 0.6667, 0.8333, 0.4955], ["Ga", 0.5, 0.0, 0.4955], ["Ga", 0.6667, 0.3333, 0.4955], ["Ga", 0.8333, 0.6667, 0.4955], ["Ga", 0.8333, 0.1667, 0.4955], ["N", 0.1667, 0.6667, 0.4816], ["N", 0.3333, 1.0, 0.4816], ["N", 0.1667, 0.1667, 0.4816], ["N", 0.3333, 0.5, 0.4816], ["N", 0.5, 0.8333, 0.4816], ["N", 0.5, 0.3333, 0.4816], ["N", 0.6667, 0.6667, 0.4816], ["N", 0.8333, 1.0, 0.4816], ["N", 0.6667, 0.1667, 0.4816], ["N", 0.8333, 0.5, 0.4816], ["N", 0.0, 0.8333, 0.4816], ["N", 1.0, 0.3333, 0.4816], ["Ga", 0.1667, 0.6667, 0.4392], ["Ga", 0.3333, 1.0, 0.4392], ["Ga", 0.1667, 0.1667, 0.4392], ["Ga", 0.3333, 0.5, 0.4392], ["Ga", 0.5, 0.8333, 0.4392], ["Ga", 0.5, 0.3333, 0.4392], ["Ga", 0.6667, 0.6667, 0.4392], ["Ga", 0.8333, 1.0, 0.4392], ["Ga", 0.6667, 0.1667, 0.4392], ["Ga", 0.8333, 0.5, 0.4392], ["Ga", 0.0, 0.8333, 0.4392], ["Ga", 1.0, 0.3333, 0.4392], ["N", 0.0, 0.5, 0.4253], ["N", 0.1667, 0.8333, 0.4253], ["N", 0.0, 0.0, 0.4253], ["N", 0.1667, 0.3333, 0.4253], ["N", 0.3333, 0.6667, 0.4253], ["N", 0.3333, 0.1667, 0.4253], ["N", 0.5, 0.5, 0.4253], ["N", 0.6667, 0.8333, 0.4253], ["N", 0.5, 0.0, 0.4253], ["N", 0.6667, 0.3333, 0.4253], ["N", 0.8333, 0.6667, 0.4253], ["N", 0.8333, 0.1667, 0.4253], ["Ga", 0.0, 0.5, 0.3829], ["Ga", 0.1667, 0.8333, 0.3829], ["Ga", 0.0, 0.0, 0.3829], ["Ga", 0.1667, 0.3333, 0.3829], ["Ga", 0.3333, 0.6667, 0.3829], ["Ga", 0.3333, 0.1667, 0.3829], ["Ga", 0.5, 0.5, 0.3829], ["Ga", 0.6667, 0.8333, 0.3829], ["Ga", 0.5, 0.0, 0.3829], ["Ga", 0.6667, 0.3333, 0.3829], ["Ga", 0.8333, 0.6667, 0.3829], ["Ga", 0.8333, 0.1667, 0.3829], ["N", 0.1667, 0.6667, 0.369], ["N", 0.3333, 1.0, 0.369], ["N", 0.1667, 0.1667, 0.369], ["N", 0.3333, 0.5, 0.369], ["N", 0.5, 0.8333, 0.369], ["N", 0.5, 0.3333, 0.369], ["N", 0.6667, 0.6667, 0.369], ["N", 0.8333, 1.0, 0.369], ["N", 0.6667, 0.1667, 0.369], ["N", 0.8333, 0.5, 0.369], ["N", 0.0, 0.8333, 0.369], ["N", 1.0, 0.3333, 0.369], ["H", 0.3333, 1.0, 0.3469], ["H", 0.1667, 0.1667, 0.3469], ["H", 0.3333, 0.5, 0.3469], ["H", 0.5, 0.8333, 0.3469], ["H", 0.6667, 0.6667, 0.3469], ["H", 0.6667, 0.1667, 0.3469], ["H", 0.8333, 0.5, 0.3469], ["H", 0.0, 0.8333, 0.3469], ["H", 1.0, 0.3333, 0.3469], ["Ga", 0.9996, 0.5076, 0.0002], ["Ga", 0.1651, 0.8381, 0.0017], ["Ga", 0.9955, 0.9973, 0.9994], ["Ga", 0.1609, 0.3272, 0.0018], ["Ga", 0.3289, 0.6607, 0.002], ["Ga", 0.3376, 0.167, 0.9978], ["Ga", 0.4987, 0.4966, 0.0008], ["Ga", 0.6636, 0.8311, 0.0018], ["Ga", 0.4908, 0.9926, 0.0004], ["Ga", 0.6701, 0.3361, 0.9985], ["Ga", 0.8288, 0.6665, 0.9996], ["Ga", 0.8335, 0.1734, 0.9994], ["N", 0.1677, 0.6706, 0.0142], ["N", 0.3318, 0.0015, 0.0149], ["N", 0.1664, 0.1617, 0.013], ["N", 0.3298, 0.4941, 0.0145], ["N", 0.4962, 0.8292, 0.0147], ["N", 0.5021, 0.3323, 0.0137], ["N", 0.6625, 0.664, 0.0145], ["N", 0.8301, 0.0035, 0.0135], ["N", 0.662, 0.1634, 0.0119], ["N", 0.831, 0.5018, 0.0144], ["N", 0.9953, 0.8331, 0.0145], ["N", 0.9989, 0.3381, 0.0142], ["Ga", 0.1666, 0.6672, 0.0566], ["Ga", 0.3333, 0.0008, 0.0565], ["Ga", 0.1673, 0.1652, 0.0558], ["Ga", 0.3334, 0.4991, 0.0567], ["Ga", 0.4997, 0.8331, 0.0567], ["Ga", 0.5004, 0.3326, 0.0558], ["Ga", 0.6664, 0.6659, 0.0565], ["Ga", 0.8334, 0.001, 0.0561], ["Ga", 0.6661, 0.1665, 0.0555], ["Ga", 0.8326, 0.5002, 0.0562], ["Ga", 0.9991, 0.8333, 0.0564], ["Ga", 0.9998, 0.3342, 0.0565], ["N", 0.0, 0.5, 0.0702], ["N", 0.1667, 0.8333, 0.0702], ["N", 0.0, 0.0, 0.0702], ["N", 0.1667, 0.3333, 0.0702], ["N", 0.3333, 0.6667, 0.0702], ["N", 0.3333, 0.1667, 0.0702], ["N", 0.5, 0.5, 0.0702], ["N", 0.6667, 0.8333, 0.0702], ["N", 0.5, 0.0, 0.0702], ["N", 0.6667, 0.3333, 0.0702], ["N", 0.8333, 0.6667, 0.0702], ["N", 0.8333, 0.1667, 0.0702], ["Ga", 0.0, 0.5, 0.1126], ["Ga", 0.1667, 0.8333, 0.1126], ["Ga", 0.0, 0.0, 0.1126], ["Ga", 0.1667, 0.3333, 0.1126], ["Ga", 0.3333, 0.6667, 0.1126], ["Ga", 0.3333, 0.1667, 0.1126], ["Ga", 0.5, 0.5, 0.1126], ["Ga", 0.6667, 0.8333, 0.1126], ["Ga", 0.5, 0.0, 0.1126], ["Ga", 0.6667, 0.3333, 0.1126], ["Ga", 0.8333, 0.6667, 0.1126], ["Ga", 0.8333, 0.1667, 0.1126], ["N", 0.1667, 0.6667, 0.1264], ["N", 0.3333, 1.0, 0.1264], ["N", 0.1667, 0.1667, 0.1264], ["N", 0.3333, 0.5, 0.1264], ["N", 0.5, 0.8333, 0.1264], ["N", 0.5, 0.3333, 0.1264], ["N", 0.6667, 0.6667, 0.1264], ["N", 0.8333, 1.0, 0.1264], ["N", 0.6667, 0.1667, 0.1264], ["N", 0.8333, 0.5, 0.1264], ["N", 0.0, 0.8333, 0.1264], ["N", 1.0, 0.3333, 0.1264], ["Ga", 0.1667, 0.6667, 0.1689], ["Ga", 0.3333, 1.0, 0.1689], ["Ga", 0.1667, 0.1667, 0.1689], ["Ga", 0.3333, 0.5, 0.1689], ["Ga", 0.5, 0.8333, 0.1689], ["Ga", 0.5, 0.3333, 0.1689], ["Ga", 0.6667, 0.6667, 0.1689], ["Ga", 0.8333, 1.0, 0.1689], ["Ga", 0.6667, 0.1667, 0.1689], ["Ga", 0.8333, 0.5, 0.1689], ["Ga", 0.0, 0.8333, 0.1689], ["Ga", 1.0, 0.3333, 0.1689], ["N", 0.0, 0.5, 0.1827], ["N", 0.1667, 0.8333, 0.1827], ["N", 0.0, 0.0, 0.1827], ["N", 0.1667, 0.3333, 0.1827], ["N", 0.3333, 0.6667, 0.1827], ["N", 0.3333, 0.1667, 0.1827], ["N", 0.5, 0.5, 0.1827], ["N", 0.6667, 0.8333, 0.1827], ["N", 0.5, 0.0, 0.1827], ["N", 0.6667, 0.3333, 0.1827], ["N", 0.8333, 0.6667, 0.1827], ["N", 0.8333, 0.1667, 0.1827], ["Ga", 0.0, 0.5, 0.2251], ["Ga", 0.1667, 0.8333, 0.2251], ["Ga", 0.0, 0.0, 0.2251], ["Ga", 0.1667, 0.3333, 0.2251], ["Ga", 0.3333, 0.6667, 0.2251], ["Ga", 0.3333, 0.1667, 0.2251], ["Ga", 0.5, 0.5, 0.2251], ["Ga", 0.6667, 0.8333, 0.2251], ["Ga", 0.5, 0.0, 0.2251], ["Ga", 0.6667, 0.3333, 0.2251], ["Ga", 0.8333, 0.6667, 0.2251], ["Ga", 0.8333, 0.1667, 0.2251], ["N", 0.1667, 0.6667, 0.239], ["N", 0.3333, 1.0, 0.239], ["N", 0.1667, 0.1667, 0.239], ["N", 0.3333, 0.5, 0.239], ["N", 0.5, 0.8333, 0.239], ["N", 0.5, 0.3333, 0.239], ["N", 0.6667, 0.6667, 0.239], ["N", 0.8333, 1.0, 0.239], ["N", 0.6667, 0.1667, 0.239], ["N", 0.8333, 0.5, 0.239], ["N", 0.0, 0.8333, 0.239], ["N", 1.0, 0.3333, 0.239], ["H", 0.3333, 1.0, 0.2611], ["H", 0.1667, 0.1667, 0.2611], ["H", 0.3333, 0.5, 0.2611], ["H", 0.5, 0.8333, 0.2611], ["H", 0.6667, 0.6667, 0.2611], ["H", 0.6667, 0.1667, 0.2611], ["H", 0.8333, 0.5, 0.2611], ["H", 0.0, 0.8333, 0.2611], ["H", 1.0, 0.3333, 0.2611], ["O", 0.7342, 0.4985, 0.7448], ["O", 0.6821, 0.0299, 0.8646], ["O", 0.4349, 0.9254, 0.9625], ["O", 0.8751, 0.5308, 0.6907], ["N", 0.0309, 0.7699, 0.7281], ["O", 0.7443, 0.261, 0.9049], ["Ga", 0.6231, 0.6045, 0.8301], ["O", 0.0464, 0.4053, 0.9117], ["O", 0.3343, 0.4791, 0.9075], ["Ga", 0.2582, 0.0775, 0.7958], ["Ga", 0.3986, 0.4276, 0.7793], ["O", 0.3014, 0.5185, 0.7937], ["Ga", 0.5197, 0.5457, 0.8923], ["O", 0.4262, 0.7823, 0.8172], ["O", 0.0067, 0.3362, 0.795], ["N", 0.0284, 0.5112, 0.6496], ["Ga", 0.9116, 0.906, 0.808], ["O", 0.9555, 0.0026, 0.9602], ["O", 0.3237, 0.6527, 0.6467], ["O", 0.0616, 0.1808, 0.9063], ["Ga", 0.1132, 0.0663, 0.8868], ["N", 0.899, 0.5508, 0.9062], ["O", 0.8974, 0.4198, 0.8557], ["Ga", 0.0839, 0.6478, 0.8844], ["N", 0.0209, 0.3464, 0.6924], ["O", 0.3546, 0.5349, 0.6948], ["N", 0.9584, 0.8425, 0.9111], ["O", 0.3283, 0.0592, 0.7055], ["N", 0.1373, 0.6124, 0.8123], ["Ga", 0.5853, 0.1725, 0.8196], ["N", 0.3798, 0.1618, 0.9578], ["Ta", 0.6474, 0.0347, 0.903], ["O", 0.1554, 0.3153, 0.9613], ["O", 0.3298, 0.1388, 0.6464], ["O", 0.0054, 0.0471, 0.646], ["Ga", 0.3508, 0.345, 0.841], ["O", 0.151, 0.3894, 0.8463], ["Ta", 0.3038, 0.9859, 0.6679], ["N", 0.7494, 0.3034, 0.7965], ["N", 0.7031, 0.7011, 0.7121], ["O", 0.8569, 0.201, 0.649], ["Ta", 0.3052, 0.6086, 0.8347], ["O", 0.8484, 0.8376, 0.7687], ["Ga", 0.0359, 0.8798, 0.7582], ["Ga", 0.6569, 0.4802, 0.6603], ["N", 0.5798, 0.8842, 0.7051], ["O", 0.8264, 0.1292, 0.7494], ["N", 0.5703, 0.406, 0.9037], ["Ga", 0.0632, 0.7394, 0.8179], ["O", 0.1397, 0.5571, 0.7377], ["Ta", 0.6645, 0.0568, 0.7269], ["N", 0.4112, 0.0487, 0.8029], ["Ga", 0.8278, 0.1626, 0.7875], ["O", 0.7363, 0.5651, 0.8577], ["Ga", 0.5267, 0.3356, 0.9421], ["Ga", 0.2715, 0.1658, 0.7247], ["O", 0.2451, 0.2395, 0.8701], ["Ga", 0.476, 0.7968, 0.9467], ["Ta", 0.4945, 0.5156, 0.7144], ["Ta", 0.7123, 0.3997, 0.881], ["O", 0.3351, 0.6315, 0.9613], ["O", 0.5681, 0.4195, 0.6959], ["Ga", 0.6768, 0.7732, 0.7503], ["N", 0.8869, 0.5827, 0.8027], ["Ga", 0.1626, 0.3548, 0.8876], ["O", 0.5305, 0.0589, 0.7506], ["Ta", 0.3235, 0.9974, 0.9346], ["O", 0.7072, 0.3494, 0.6475], ["Ga", 0.1986, 0.5873, 0.774], ["Ta", 0.7206, 0.4579, 0.7834], ["Ta", 0.4652, 0.9192, 0.7834], ["Ta", 0.1814, 0.4854, 0.6706], ["Ga", 0.9922, 0.66, 0.661], ["N", 0.992, 0.5486, 0.9605], ["O", 0.3812, 0.3478, 0.7403], ["N", 0.1349, 0.8363, 0.6502], ["Ta", 0.0092, 0.1587, 0.6763], ["O", 0.7189, 0.2115, 0.7012], ["O", 0.1688, 0.3434, 0.6471], ["N", 0.6913, 0.7185, 0.8998], ["N", 0.8365, 0.7069, 0.9595], ["Ta", 0.8562, 0.3422, 0.6747], ["O", 0.5151, 0.495, 0.6457], ["Ga", 0.7383, 0.9649, 0.8348], ["N", 0.6272, 0.8221, 0.6505], ["O", 0.8727, 0.2326, 0.9591], ["Ta", 0.8972, 0.3955, 0.933], ["N", 0.4642, 0.9741, 0.6507], ["O", 0.2335, 0.6427, 0.8678], ["O", 0.1847, 0.0665, 0.7573], ["O", 0.977, 0.9582, 0.8605], ["O", 0.4745, 0.4643, 0.9605], ["O", 0.6926, 0.3556, 0.9583], ["O", 0.8611, 0.019, 0.697], ["O", 0.6503, 0.0392, 0.809], ["Ta", 0.8609, 0.7664, 0.8741], ["O", 0.6014, 0.8779, 0.7638], ["Ga", 0.181, 0.7339, 0.7266], ["O", 0.157, 0.1821, 0.6986], ["Ga", 0.3148, 0.464, 0.9468], ["N", 0.4495, 0.5393, 0.851], ["O", 0.0222, 0.7344, 0.8577], ["O", 0.8235, 0.6462, 0.647], ["O", 0.1541, 0.8664, 0.9619], ["N", 0.2671, 0.2561, 0.8054], ["Ga", 0.0899, 0.2459, 0.8159], ["Ga", 0.8451, 0.6383, 0.7191], ["Ga", 0.9836, 0.164, 0.9419], ["O", 0.2891, 0.7867, 0.6932], ["O", 0.2353, 0.0334, 0.9052], ["O", 0.7907, 0.0168, 0.9222], ["N", 0.7525, 0.7973, 0.8338], ["O", 0.5992, 0.2635, 0.8531], ["N", 0.5649, 0.4661, 0.8008], ["N", 0.9125, 0.0801, 0.8129], ["Ga", 0.7207, 0.8427, 0.6856], ["O", 0.4906, 0.0604, 0.9127], ["N", 0.0809, 0.9001, 0.8007], ["Ta", 0.9392, 0.4433, 0.8175], ["O", 0.5197, 0.8437, 0.9092], ["Ta", 0.4663, 0.8212, 0.6701], ["Ta", 0.8001, 0.8275, 0.9346], ["Ta", 0.9989, 0.7078, 0.9381], ["O", 0.5142, 0.5948, 0.7535], ["O", 0.2962, 0.7944, 0.764], ["O", 0.6403, 0.8104, 0.9615], ["O", 0.1749, 0.7685, 0.9155]]}, "structure_after_r2scan": {"lattice_angstrom": [[9.567, 5.524, 0.0], [-9.567, 5.524, 0.0], [0.0, 0.0, 46.143]], "sites_fractional": [["Ga", 0.0044, 0.5004, 0.6084], ["Ga", 0.1631, 0.8341, 0.6089], ["Ga", 0.0009, 0.0045, 0.6081], ["Ga", 0.1689, 0.3347, 0.6084], ["Ga", 0.3323, 0.6639, 0.6055], ["Ga", 0.3357, 0.1699, 0.6057], ["Ga", 0.5022, 0.5012, 0.6074], ["Ga", 0.6653, 0.8311, 0.6097], ["Ga", 0.4955, 0.9963, 0.6089], ["Ga", 0.6714, 0.3327, 0.6072], ["Ga", 0.8313, 0.6672, 0.6067], ["Ga", 0.8353, 0.1681, 0.6088], ["N", 0.1671, 0.6697, 0.5939], ["N", 0.3314, 0.9985, 0.5939], ["N", 0.1684, 0.1697, 0.5938], ["N", 0.3339, 0.4978, 0.5935], ["N", 0.4999, 0.8331, 0.5941], ["N", 0.505, 0.3336, 0.5935], ["N", 0.6678, 0.6697, 0.5934], ["N", 0.831, 0.0002, 0.595], ["N", 0.6653, 0.1624, 0.5952], ["N", 0.8374, 0.5013, 0.5937], ["N", 0.9983, 0.8363, 0.5944], ["N", 0.0015, 0.3332, 0.5941], ["Ga", 0.1663, 0.6673, 0.5518], ["Ga", 0.333, 0.9991, 0.5518], ["Ga", 0.1666, 0.1674, 0.5517], ["Ga", 0.3333, 0.499, 0.5515], ["Ga", 0.5007, 0.8339, 0.552], ["Ga", 0.5011, 0.3338, 0.5515], ["Ga", 0.6669, 0.6677, 0.5516], ["Ga", 0.8324, 0.9997, 0.5524], ["Ga", 0.6664, 0.1657, 0.5522], ["Ga", 0.8343, 0.5004, 0.5517], ["Ga", 1.0, 0.834, 0.552], ["Ga", 0.0004, 0.3335, 0.552], ["N", 0.0, 0.5, 0.5379], ["N", 0.1667, 0.8333, 0.5379], ["N", 0.0, 0.0, 0.5379], ["N", 0.1667, 0.3333, 0.5379], ["N", 0.3333, 0.6667, 0.5379], ["N", 0.3333, 0.1667, 0.5379], ["N", 0.5, 0.5, 0.5379], ["N", 0.6667, 0.8333, 0.5379], ["N", 0.5, 0.0, 0.5379], ["N", 0.6667, 0.3333, 0.5379], ["N", 0.8333, 0.6667, 0.5379], ["N", 0.8333, 0.1667, 0.5379], ["Ga", 0.0, 0.5, 0.4955], ["Ga", 0.1667, 0.8333, 0.4955], ["Ga", 0.0, 0.0, 0.4955], ["Ga", 0.1667, 0.3333, 0.4955], ["Ga", 0.3333, 0.6667, 0.4955], ["Ga", 0.3333, 0.1667, 0.4955], ["Ga", 0.5, 0.5, 0.4955], ["Ga", 0.6667, 0.8333, 0.4955], ["Ga", 0.5, 0.0, 0.4955], ["Ga", 0.6667, 0.3333, 0.4955], ["Ga", 0.8333, 0.6667, 0.4955], ["Ga", 0.8333, 0.1667, 0.4955], ["N", 0.1667, 0.6667, 0.4816], ["N", 0.3333, 1.0, 0.4816], ["N", 0.1667, 0.1667, 0.4816], ["N", 0.3333, 0.5, 0.4816], ["N", 0.5, 0.8333, 0.4816], ["N", 0.5, 0.3333, 0.4816], ["N", 0.6667, 0.6667, 0.4816], ["N", 0.8333, 1.0, 0.4816], ["N", 0.6667, 0.1667, 0.4816], ["N", 0.8333, 0.5, 0.4816], ["N", 0.0, 0.8333, 0.4816], ["N", 1.0, 0.3333, 0.4816], ["Ga", 0.1667, 0.6667, 0.4392], ["Ga", 0.3333, 1.0, 0.4392], ["Ga", 0.1667, 0.1667, 0.4392], ["Ga", 0.3333, 0.5, 0.4392], ["Ga", 0.5, 0.8333, 0.4392], ["Ga", 0.5, 0.3333, 0.4392], ["Ga", 0.6667, 0.6667, 0.4392], ["Ga", 0.8333, 1.0, 0.4392], ["Ga", 0.6667, 0.1667, 0.4392], ["Ga", 0.8333, 0.5, 0.4392], ["Ga", 0.0, 0.8333, 0.4392], ["Ga", 1.0, 0.3333, 0.4392], ["N", 0.0, 0.5, 0.4253], ["N", 0.1667, 0.8333, 0.4253], ["N", 0.0, 0.0, 0.4253], ["N", 0.1667, 0.3333, 0.4253], ["N", 0.3333, 0.6667, 0.4253], ["N", 0.3333, 0.1667, 0.4253], ["N", 0.5, 0.5, 0.4253], ["N", 0.6667, 0.8333, 0.4253], ["N", 0.5, 0.0, 0.4253], ["N", 0.6667, 0.3333, 0.4253], ["N", 0.8333, 0.6667, 0.4253], ["N", 0.8333, 0.1667, 0.4253], ["Ga", 0.0, 0.5, 0.3829], ["Ga", 0.1667, 0.8333, 0.3829], ["Ga", 0.0, 0.0, 0.3829], ["Ga", 0.1667, 0.3333, 0.3829], ["Ga", 0.3333, 0.6667, 0.3829], ["Ga", 0.3333, 0.1667, 0.3829], ["Ga", 0.5, 0.5, 0.3829], ["Ga", 0.6667, 0.8333, 0.3829], ["Ga", 0.5, 0.0, 0.3829], ["Ga", 0.6667, 0.3333, 0.3829], ["Ga", 0.8333, 0.6667, 0.3829], ["Ga", 0.8333, 0.1667, 0.3829], ["N", 0.1667, 0.6667, 0.369], ["N", 0.3333, 1.0, 0.369], ["N", 0.1667, 0.1667, 0.369], ["N", 0.3333, 0.5, 0.369], ["N", 0.5, 0.8333, 0.369], ["N", 0.5, 0.3333, 0.369], ["N", 0.6667, 0.6667, 0.369], ["N", 0.8333, 1.0, 0.369], ["N", 0.6667, 0.1667, 0.369], ["N", 0.8333, 0.5, 0.369], ["N", 0.0, 0.8333, 0.369], ["N", 1.0, 0.3333, 0.369], ["H", 0.3333, 1.0, 0.3469], ["H", 0.1667, 0.1667, 0.3469], ["H", 0.3333, 0.5, 0.3469], ["H", 0.5, 0.8333, 0.3469], ["H", 0.6667, 0.6667, 0.3469], ["H", 0.6667, 0.1667, 0.3469], ["H", 0.8333, 0.5, 0.3469], ["H", 0.0, 0.8333, 0.3469], ["H", 1.0, 0.3333, 0.3469], ["Ga", 0.0008, 0.5074, 0.0005], ["Ga", 0.1669, 0.8388, 0.0018], ["Ga", 0.9977, 0.9985, 0.9996], ["Ga", 0.163, 0.328, 0.0019], ["Ga", 0.3311, 0.6614, 0.0017], ["Ga", 0.3388, 0.1664, 0.9975], ["Ga", 0.5002, 0.4961, 0.0007], ["Ga", 0.6659, 0.8317, 0.0015], ["Ga", 0.4927, 0.9926, 0.0004], ["Ga", 0.6713, 0.336, 0.9984], ["Ga", 0.8308, 0.6674, 0.9996], ["Ga", 0.8355, 0.1735, 0.9993], ["N", 0.1698, 0.6712, 0.0141], ["N", 0.334, 0.0017, 0.0149], ["N", 0.1683, 0.1626, 0.0132], ["N", 0.3318, 0.4949, 0.0144], ["N", 0.4983, 0.8292, 0.0146], ["N", 0.5032, 0.3318, 0.0137], ["N", 0.6639, 0.6643, 0.0143], ["N", 0.8318, 0.0039, 0.0135], ["N", 0.664, 0.1636, 0.012], ["N", 0.8324, 0.5022, 0.0144], ["N", 0.9972, 0.834, 0.0146], ["N", 0.0006, 0.3383, 0.0143], ["Ga", 0.167, 0.6674, 0.0565], ["Ga", 0.3336, 0.001, 0.0565], ["Ga", 0.1675, 0.1653, 0.0557], ["Ga", 0.3335, 0.4992, 0.0566], ["Ga", 0.4999, 0.8331, 0.0566], ["Ga", 0.5004, 0.3325, 0.0558], ["Ga", 0.6665, 0.6659, 0.0564], ["Ga", 0.8335, 0.0011, 0.056], ["Ga", 0.6663, 0.1665, 0.0554], ["Ga", 0.8326, 0.5003, 0.0562], ["Ga", 0.9992, 0.8334, 0.0564], ["Ga", 0.9999, 0.3342, 0.0564], ["N", 0.0, 0.5, 0.0702], ["N", 0.1667, 0.8333, 0.0702], ["N", 0.0, 0.0, 0.0702], ["N", 0.1667, 0.3333, 0.0702], ["N", 0.3333, 0.6667, 0.0702], ["N", 0.3333, 0.1667, 0.0702], ["N", 0.5, 0.5, 0.0702], ["N", 0.6667, 0.8333, 0.0702], ["N", 0.5, 0.0, 0.0702], ["N", 0.6667, 0.3333, 0.0702], ["N", 0.8333, 0.6667, 0.0702], ["N", 0.8333, 0.1667, 0.0702], ["Ga", 0.0, 0.5, 0.1126], ["Ga", 0.1667, 0.8333, 0.1126], ["Ga", 0.0, 0.0, 0.1126], ["Ga", 0.1667, 0.3333, 0.1126], ["Ga", 0.3333, 0.6667, 0.1126], ["Ga", 0.3333, 0.1667, 0.1126], ["Ga", 0.5, 0.5, 0.1126], ["Ga", 0.6667, 0.8333, 0.1126], ["Ga", 0.5, 0.0, 0.1126], ["Ga", 0.6667, 0.3333, 0.1126], ["Ga", 0.8333, 0.6667, 0.1126], ["Ga", 0.8333, 0.1667, 0.1126], ["N", 0.1667, 0.6667, 0.1264], ["N", 0.3333, 1.0, 0.1264], ["N", 0.1667, 0.1667, 0.1264], ["N", 0.3333, 0.5, 0.1264], ["N", 0.5, 0.8333, 0.1264], ["N", 0.5, 0.3333, 0.1264], ["N", 0.6667, 0.6667, 0.1264], ["N", 0.8333, 1.0, 0.1264], ["N", 0.6667, 0.1667, 0.1264], ["N", 0.8333, 0.5, 0.1264], ["N", 0.0, 0.8333, 0.1264], ["N", 1.0, 0.3333, 0.1264], ["Ga", 0.1667, 0.6667, 0.1689], ["Ga", 0.3333, 1.0, 0.1689], ["Ga", 0.1667, 0.1667, 0.1689], ["Ga", 0.3333, 0.5, 0.1689], ["Ga", 0.5, 0.8333, 0.1689], ["Ga", 0.5, 0.3333, 0.1689], ["Ga", 0.6667, 0.6667, 0.1689], ["Ga", 0.8333, 1.0, 0.1689], ["Ga", 0.6667, 0.1667, 0.1689], ["Ga", 0.8333, 0.5, 0.1689], ["Ga", 0.0, 0.8333, 0.1689], ["Ga", 1.0, 0.3333, 0.1689], ["N", 0.0, 0.5, 0.1827], ["N", 0.1667, 0.8333, 0.1827], ["N", 0.0, 0.0, 0.1827], ["N", 0.1667, 0.3333, 0.1827], ["N", 0.3333, 0.6667, 0.1827], ["N", 0.3333, 0.1667, 0.1827], ["N", 0.5, 0.5, 0.1827], ["N", 0.6667, 0.8333, 0.1827], ["N", 0.5, 0.0, 0.1827], ["N", 0.6667, 0.3333, 0.1827], ["N", 0.8333, 0.6667, 0.1827], ["N", 0.8333, 0.1667, 0.1827], ["Ga", 0.0, 0.5, 0.2251], ["Ga", 0.1667, 0.8333, 0.2251], ["Ga", 0.0, 0.0, 0.2251], ["Ga", 0.1667, 0.3333, 0.2251], ["Ga", 0.3333, 0.6667, 0.2251], ["Ga", 0.3333, 0.1667, 0.2251], ["Ga", 0.5, 0.5, 0.2251], ["Ga", 0.6667, 0.8333, 0.2251], ["Ga", 0.5, 0.0, 0.2251], ["Ga", 0.6667, 0.3333, 0.2251], ["Ga", 0.8333, 0.6667, 0.2251], ["Ga", 0.8333, 0.1667, 0.2251], ["N", 0.1667, 0.6667, 0.239], ["N", 0.3333, 1.0, 0.239], ["N", 0.1667, 0.1667, 0.239], ["N", 0.3333, 0.5, 0.239], ["N", 0.5, 0.8333, 0.239], ["N", 0.5, 0.3333, 0.239], ["N", 0.6667, 0.6667, 0.239], ["N", 0.8333, 1.0, 0.239], ["N", 0.6667, 0.1667, 0.239], ["N", 0.8333, 0.5, 0.239], ["N", 0.0, 0.8333, 0.239], ["N", 1.0, 0.3333, 0.239], ["H", 0.3333, 1.0, 0.2611], ["H", 0.1667, 0.1667, 0.2611], ["H", 0.3333, 0.5, 0.2611], ["H", 0.5, 0.8333, 0.2611], ["H", 0.6667, 0.6667, 0.2611], ["H", 0.6667, 0.1667, 0.2611], ["H", 0.8333, 0.5, 0.2611], ["H", 0.0, 0.8333, 0.2611], ["H", 1.0, 0.3333, 0.2611], ["O", 0.7364, 0.4967, 0.7469], ["O", 0.6853, 0.033, 0.8641], ["O", 0.439, 0.9252, 0.9625], ["O", 0.8714, 0.5297, 0.691], ["N", 0.0303, 0.7605, 0.729], ["O", 0.7499, 0.2637, 0.9051], ["Ga", 0.6298, 0.604, 0.8307], ["O", 0.0514, 0.3975, 0.913], ["O", 0.34, 0.4767, 0.9075], ["Ga", 0.2644, 0.0725, 0.796], ["Ga", 0.4044, 0.4204, 0.7806], ["O", 0.3098, 0.5127, 0.796], ["Ga", 0.5263, 0.5451, 0.8926], ["O", 0.4343, 0.7765, 0.8174], ["O", 0.0175, 0.3325, 0.796], ["N", 0.0251, 0.5126, 0.6498], ["Ga", 0.9236, 0.9075, 0.8099], ["O", 0.9608, 0.0061, 0.9605], ["O", 0.329, 0.6461, 0.6457], ["O", 0.0743, 0.1796, 0.9065], ["Ga", 0.1236, 0.0655, 0.8862], ["N", 0.9123, 0.5537, 0.9062], ["O", 0.8882, 0.4049, 0.8557], ["Ga", 0.1009, 0.6584, 0.8855], ["N", 0.0191, 0.3498, 0.6935], ["O", 0.36, 0.5253, 0.6956], ["N", 0.9672, 0.8488, 0.911], ["O", 0.3236, 0.0496, 0.7045], ["N", 0.1457, 0.6109, 0.8148], ["Ga", 0.591, 0.1648, 0.8199], ["N", 0.3793, 0.1599, 0.9576], ["Ta", 0.6532, 0.0357, 0.9029], ["O", 0.1597, 0.3167, 0.9615], ["O", 0.3351, 0.1544, 0.6455], ["O", 0.0048, 0.0491, 0.6466], ["Ga", 0.3803, 0.338, 0.8405], ["O", 0.1485, 0.3908, 0.8474], ["Ta", 0.3085, 0.001, 0.6657], ["N", 0.7582, 0.2971, 0.7974], ["N", 0.7067, 0.7027, 0.7134], ["O", 0.8573, 0.2051, 0.6491], ["Ta", 0.316, 0.6063, 0.8366], ["O", 0.8555, 0.8344, 0.7705], ["Ga", 0.04, 0.8711, 0.7596], ["Ga", 0.663, 0.4848, 0.6608], ["N", 0.5682, 0.8761, 0.7042], ["O", 0.8312, 0.1292, 0.7495], ["N", 0.5755, 0.405, 0.9039], ["Ga", 0.0698, 0.735, 0.819], ["O", 0.1065, 0.5258, 0.7448], ["Ta", 0.6702, 0.0521, 0.7267], ["N", 0.4174, 0.0418, 0.8024], ["Ga", 0.8386, 0.161, 0.7878], ["O", 0.7437, 0.5642, 0.8585], ["Ga", 0.5283, 0.3327, 0.942], ["Ga", 0.2703, 0.1593, 0.7251], ["O", 0.2499, 0.2388, 0.8678], ["Ga", 0.4818, 0.7982, 0.9463], ["Ta", 0.4966, 0.5096, 0.7158], ["Ta", 0.7141, 0.395, 0.8805], ["O", 0.3414, 0.6325, 0.9611], ["O", 0.5771, 0.4226, 0.6963], ["Ga", 0.6837, 0.7666, 0.7522], ["N", 0.8943, 0.5775, 0.8042], ["Ga", 0.1718, 0.3517, 0.8871], ["O", 0.5351, 0.0523, 0.7503], ["Ta", 0.3276, 0.9956, 0.9339], ["O", 0.7058, 0.3493, 0.6475], ["Ga", 0.203, 0.5776, 0.7773], ["Ta", 0.7284, 0.4513, 0.7853], ["Ta", 0.4695, 0.9112, 0.7829], ["Ta", 0.1804, 0.5042, 0.6744], ["Ga", 0.9958, 0.6635, 0.662], ["N", 0.9968, 0.5498, 0.9608], ["O", 0.3836, 0.3404, 0.7409], ["N", 0.1428, 0.8399, 0.6508], ["Ta", 0.0152, 0.1687, 0.6762], ["O", 0.7162, 0.2078, 0.7016], ["O", 0.1635, 0.3467, 0.6491], ["N", 0.6988, 0.7188, 0.9001], ["N", 0.8424, 0.7087, 0.9594], ["Ta", 0.8535, 0.3414, 0.6753], ["O", 0.5222, 0.4995, 0.6456], ["Ga", 0.7438, 0.9636, 0.835], ["N", 0.6347, 0.8265, 0.6502], ["O", 0.8769, 0.2329, 0.9592], ["Ta", 0.9047, 0.396, 0.9329], ["N", 0.4583, 0.9678, 0.6508], ["O", 0.2478, 0.6471, 0.8695], ["O", 0.1897, 0.0577, 0.7573], ["O", 0.987, 0.9567, 0.8599], ["O", 0.478, 0.4636, 0.9605], ["O", 0.6946, 0.3548, 0.9585], ["O", 0.8531, 0.0299, 0.6964], ["O", 0.655, 0.0318, 0.8085], ["Ta", 0.867, 0.7657, 0.8741], ["O", 0.6097, 0.8762, 0.7625], ["Ga", 0.1577, 0.6955, 0.7291], ["O", 0.1532, 0.1763, 0.6997], ["Ga", 0.3191, 0.464, 0.9467], ["N", 0.4555, 0.5335, 0.8517], ["O", 0.0304, 0.734, 0.8586], ["O", 0.8287, 0.6513, 0.6472], ["O", 0.1581, 0.8682, 0.9622], ["N", 0.275, 0.2504, 0.806], ["Ga", 0.1019, 0.2449, 0.8183], ["Ga", 0.842, 0.6339, 0.7202], ["Ga", 0.9911, 0.1672, 0.9415], ["O", 0.2389, 0.6895, 0.6935], ["O", 0.252, 0.0362, 0.9028], ["O", 0.7993, 0.0213, 0.9216], ["N", 0.7593, 0.7959, 0.8347], ["O", 0.5928, 0.2628, 0.8524], ["N", 0.568, 0.4533, 0.8036], ["N", 0.9205, 0.0793, 0.8141], ["Ga", 0.7229, 0.8458, 0.6869], ["O", 0.4999, 0.0641, 0.9135], ["N", 0.0883, 0.8955, 0.8014], ["Ta", 0.9503, 0.4377, 0.8188], ["O", 0.5262, 0.845, 0.9088], ["Ta", 0.4722, 0.8153, 0.668], ["Ta", 0.81, 0.8318, 0.9342], ["Ta", 0.0027, 0.7067, 0.9388], ["O", 0.5203, 0.5879, 0.7554], ["O", 0.3021, 0.778, 0.7636], ["O", 0.6465, 0.8139, 0.9613], ["O", 0.1865, 0.7752, 0.9167]]}, "definitions": "The barrier for holes is the channel's valence edge less the insulator's, and that for electrons is the insulator's conduction edge less the channel's. By our own rule, the glass's valence edge passes over one filled level for every 20 anions, which in oxides usually puts it 0.2 to 0.7 eV under the highest, and with nitrogen can put it further. Its conduction edge passes over up to as many empty levels that are spread over fewer than ten atoms.", "run_times": ["r²SCAN and HSE06 on the channel's crystal (4 atoms): 11 s on 16 vCPUs (Intel Xeon).", "melt, quench and vibrations of the glass with PET-MAD, 6 runs (114 atoms): 1,334 to 2,526 s each on 4 vCPUs (AMD EPYC, Intel Xeon).", "r²SCAN relaxation of the glass in the DFT code, 6 runs (114 atoms): 153 to 945 s each on 16 vCPUs (Intel Xeon).", "levels of the glass in the DFT code, once with HSE06 and twice with dielectric-dependent PBE0, 6 runs (114 atoms): 460 to 992 s each on 16 vCPUs (Intel Xeon).", "melt and quench of the insulator on the channel with PET-MAD, 10 runs (295 atoms): 1,318 to 2,660 s each on 16 vCPUs (AMD EPYC).", "r²SCAN relaxation of the stack in the DFT code, 10 runs (385 atoms): 457 to 805 s each on 16 vCPUs (Intel Xeon)."]}